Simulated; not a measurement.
{"formula": "Tl2MoF6", "space_group": "P-3m1", "property": "relaxed structure and formation energy", "method": {"name": "r²SCAN+U (U = 2.7 eV on Mo)", "program": "our DFT code", "known_error": "On oxides and halides with a U in our tests, it missed measured formation enthalpies by 0.03 eV per atom and volumes by 1% on average. Its competing phases and elements may have used any of our builds. Put on one zero, their energies agreed within 0.13 meV per atom in nine of ten, but about one magnetic run in fifty ended in another state."}, "notes": ["A learned potential took the relaxation's first steps, and DFT finished it. No distortion of lower symmetry was looked for, except any that an order of spins or orbitals brings, so the crystal may be unstable against one.", "The values with spin–orbit coupling rest on a further run, with no atom moved and the spins started along c. All the others leave it out. In our tests on six compounds, our DFT code and VASP differed by 0.01 eV per atom on average in the coupling's effect on the formation energy.", "The hull is built from a list of measured and predicted phases of these elements, in the same method. Most of those were relaxed by a learned potential and then loosely by DFT, which in a few left the potential's cell as it was.", "The energies of the metals with a U, and of O₂, F₂ and Cl₂, each have a shift that is fitted to measured formation enthalpies.", "In our tests on fluorides of Cr and Co, the method favoured the metal's higher valence by about 0.2 eV per metal atom, which bears on the energy above the hull.", "The formation energy is relative to hcp Tl, Mo's fitted energy and F₂'s fitted energy.", "The gap in r²SCAN+U may be too narrow, but a U on Mo or W can also open a gap in a crystal that is really a metal.", "r²SCAN+U can choose the wrong magnetic order, or give one to a crystal that really has none."], "caution": "Some of these results are doubtful; see the notes after them.", "values": {"formation_energy_eV_per_atom": -2.461, "energy_above_hull_meV_per_atom": 0, "band_gap_eV": 1.84, "gap_is_direct": false, "least_direct_gap_eV": 1.91, "density_g_per_cm3": 6.84, "volume_Å3_per_atom": 16.7, "magnetic_order": "ferromagnetic", "kind_of_order_is_decided_in_this_method": false, "net_moment_μB_per_formula_unit": 2.0, "formation_energy_with_spin_orbit_eV_per_atom": -2.415, "band_gap_with_spin_orbit_eV": 1.8, "dimensions_of_bonding": 3, "is_polar": false, "nearest_neighbours_Å": {"Mo–F": 1.97, "Tl–F": 2.87}, "neighbours": {"Tl": "12 F (3 at 2.87, 6 at 3.02 and 3 at 3.21 Å) [TlF₁₂ anticuboctahedron]", "Mo": "6 F at 1.97 Å [MoF₆ octahedron]", "F": "1 Mo at 1.97 Å and 4 Tl (1 at 2.87, 2 at 3.02 and 1 at 3.21 Å)"}, "shortest_distances_of_other_pairs_Å": {"Tl–Mo": 3.78, "Tl–Tl": 3.9}, "lowest_mixture_of_other_formulas": [{"formula": "Tl3MoF7", "space_group": "Cm", "share_of_atoms": 0.407, "formation_energy_eV_per_atom": -2.348, "structure_is_from": "Alexandria"}, {"formula": "Tl2MoF5", "space_group": "C2/c", "share_of_atoms": 0.296, "formation_energy_eV_per_atom": -2.404, "structure_is_from": "Alexandria"}, {"formula": "TlMoF6", "space_group": "P-1", "share_of_atoms": 0.296, "formation_energy_eV_per_atom": -2.551, "structure_is_by_analogy": true}], "energy_above_that_mixture_meV_per_atom": -36}, "structure": {"cell": {"a": 5.994, "c": 4.83}, "sites": [["Tl", "2d", "1/3", "2/3", 0.3129], ["Mo", "1a", 0, 0, 0], ["F", "6i", 0.1562, 0.8438, 0.7687]], "relaxed_in": "r²SCAN+U (U = 2.7 eV on Mo)", "before_relaxation": {"source": "a calculated one, made by putting other elements into a structure from the Materials Project or the Crystallography Open Database and relaxing it with the learned potential PET-OMat", "space_group": "P-3m1", "cell": {"a": 6.179, "c": 4.918}, "sites": [["Tl", "2d", "1/3", "2/3", 0.3128], ["Mo", "1a", 0, 0, 0], ["F", "6i", 0.1558, 0.8442, 0.7763]]}}, "notes_on_the_results": {"notes": ["Another state ties with parallel spins, which are shown by convention.", "The lowest orders that were compared lie within 1 meV per magnetic atom of each other, so in this method the crystal would order only below about 10 K, if at all, unless other pairs of spins couple more strongly.", "Through its 12 F, Tl shares faces with 8 Tl and 3 Mo, and corners with 6 Tl and 3 Mo. Through its 6 F, Mo shares faces with 6 Tl, and corners with 6 Tl.", "Another structure of this formula, one from OQMD in space group P-1, lies 3 meV per atom below the crystal, which counts as a tie, and has nearly the same volume.", "The magnetic order is undecided, since the lowest states are too close to rank with confidence.", "The gap depends on the order: in r²SCAN+U and on the same k-points, another state, with opposed spins and no net moment, has a gap that is 0.06 eV wider.", "Occupations of the d shells' natural orbitals, out of 1 for each spin, with U = 2.7 eV on Mo: Mo, majority 0.98 × 2, 0.30 × 2, 0.22 and minority 0.27 × 2, 0.18, 0.15 × 2.", "The electrons with a U may settle in several states, and this is the lowest that a search found in this cell.", "The band gap is indirect, from K to Γ. Both edges of the gap belong to the majority spin. The least direct gap within one spin lies at K."]}, "run_times": {"relaxation_and_ground_state": ["The learned potential PET-MAD, first guess at the structure, which DFT may not use (9 atoms): 13 s on 4 vCPUs (Intel Xeon).", "Our DFT code, r²SCAN+U single point, 9 runs (spin-polarised): from 4 s (9 atoms, 48 k-points, light settings) to 20 s (18 atoms, 40 k-points, light settings) on 4 vCPUs, summing to 1.7 min.", "Our DFT code, r²SCAN+U search for the lowest filling of the orbitals, 2 runs (9 atoms, 18 k-points, spin-polarised, light settings): 3 to 23 s each on 4 vCPUs.", "Our DFT code, r²SCAN+U relaxation, 2 runs (9 atoms, spin-polarised): 12 s (80 k-points, 8 steps) and 15 s (384 k-points, 2 steps) on 4 vCPUs (AMD EPYC 9R45).", "Our DFT code, r²SCAN+U relaxation (18 atoms, 192 k-points, spin-polarised, 2 steps): 27 s on 16 vCPUs (Intel Xeon).", "Our DFT code, r²SCAN+U single point (9 atoms, 80 k-points, light settings): 8 s on 4 vCPUs (Intel Xeon).", "Our DFT code, r²SCAN+U single point with band energies, 3 runs (9 atoms, spin-polarised): from 7 s (48 k-points, bands at 12 k-points) to 29 s (384 k-points, bands at 69 k-points) on 4 vCPUs, summing to 48 s.", "Our DFT code, r²SCAN+U+SOC single point with band energies (9 atoms, 48 k-points, bands at 12 k-points): 13 s on 4 vCPUs (Intel Xeon 6975P-C).", "Together these used 23 vCPU-minutes."]}}